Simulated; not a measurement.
{"film": "amorphous In–Ga–Zn oxide (In:Ga:Zn = 3:1:1)", "defect": "one H in an oxygen vacancy", "method": "Plane-wave PAW DFT in VASP 6.6.1, with the potentials In_d, Ga_d_GW, Zn, O and H, at 450 eV, in a periodic amorphous cell of about 72 metal atoms, made self-consistent at the one k-point (¼, ¼, ¼). Each run begins with a rough one in PBEsol, which in a charged cell gives a BRMIX warning, as it starts from neutral atoms. Every run is a single point at a structure that r²SCAN relaxed in our DFT code, in a cell that a learned potential had quenched. A defect's structure is a minimum from a search about one site. It needn't be the lowest there, nor its charge the stable one. The cell has one defect for about 100 O, and a uniform background cancels any charge. Its O are matched to the perfect film's by the least movement, which also names any vacant site, and a distance from the defect is from the nearest of that site and its H. r²SCAN and LAK are meta-GGAs, and HSE06 is a screened hybrid. A shift is a core electron's binding energy, as XPS sees it, less its element's mean in the perfect cell. An initial-state shift has no hole, and is that of the depth of r²SCAN's 1s level, for the metals too. A shift with the hole comes from the cost in total energy of taking an electron from one atom's O 1s, In 3d, Ga 2p or Zn 2p shell and out of the cell, while the valence electrons relax, without spin, and the atoms and the other core electrons are held. That cost less the 1s level's depth is set against its mean over eight O, or two atoms of that metal, drawn at random from the perfect cell, and the difference is added to the initial-state shift. A defect's cell is aligned with the perfect one on the levels of the half of the atoms that lie furthest from the defect. The atoms described are any hydroxyl's O, the nearest metal to any H on metal and, where electrons are trapped, the nearby metal or pair of metals whose spheres gain most s electrons in r²SCAN. Beside an H, those must also match the metals that hold the electrons in our DFT code. If that leaves no O or no metal, the most changed one is added, which is that within 4 Å whose 1s level the defect moves most, up or down. In, Ga and Zn count as bonded to O within 2.65, 2.35 and 2.5 Å, and to H within 2.45, 2.2 and 2.25, and H to O within 1.3.", "film's_making": "The film is modelled by 8 cubic, periodic and stoichiometric cells of 168 atoms, with no surface and no hydrogen of their own. A learned potential cooled each from a melt, at 10 K/ps from 1,900 to 700 K, at no pressure. r²SCAN relaxed the cells to zero pressure, though a cube keeps a shear stress of about 1 GPa, and aged them: it put a vacancy (neutral, and +2) or a proton at each O, or a hydride beside each metal atom, relaxed, undid that and relaxed again, and kept any form that was over 0.04 eV lower with no O–O or metal–metal bond. A wider search can still find lower ones. A sputtered or ALD film isn't made so, and its structure may differ.", "known_errors": "An initial-state shift can have the wrong sign beside a defect: in our first 450 or so defects, r²SCAN's hole added 0.4 to 1.0 eV at a hydroxyl, and took 0.3 to 1.0 eV from a metal with trapped electrons, 0.2 ± 0.1 from a hydride's metal and 0.1 ± 0.2 from an O beside a vacancy. Beside a charged defect that was alone, with no free carriers, the shifts would be roughly 0.2 eV higher for each positive charge and lower for each negative one, which can be 100% of them, and that isn't added. The few drawn atoms leave the zero of the shifts with a hole unsure by about 0.04 eV, or 8% of a shift of 0.5 eV. In five defects' cells, a cutoff of 600 eV or four k-points moved r²SCAN's shifts by at most 0.01 eV, or 2% of their mean size. Between gases, such shifts were within about 5% of those of PySCF with all electrons, though each metal had only two or three gases. No larger cell was tried, and no second code has repeated a film.", "lab_check": "Against hydroxyls' measured O 1s shifts in eight crystalline hydroxides and oxyhydroxides, r²SCAN's were 14% (0.16 eV) off on average, mostly too small, which passes our bar of 25%. LAK's and HSE06's were 12% off. In amorphous InGaZnO₄, ZnGa₂O₄ and ZnAl₂O₄, seven separations of O 1s from a metal's line, less the same in that metal's own oxide, were 92% (0.23 eV) off in r²SCAN, which misses that bar, though the sources themselves scatter by 0.1 to 0.3 eV. The shifts of metal–metal bonds in GaSe and InSe had the right sign and were 33% too small, but are too few for a test. No shift at a vacancy or a hydride was checked.", "series": "XPS shifts: single H atoms in oxygen vacancies in amorphous In–Ga–Zn oxide (In:Ga:Zn = 3:1:1)", "cell": {"name": "cell 1, site 124", "atoms_with_no_defect": "In42 Ga14 Zn14 O98", "side_Å": 13.01, "film's_density_g/cm³": 6.27}, "charge": "+1", "hydrogen_is": "H on metal", "metals_about_the_vacant_site_in_the_perfect_film": "InZn3", "atoms_within_4_Å_of_the_defect_or_described_below,_by_their_numbers_in_this_cell,_xyz_in_Å": "the vacant site: -3.17 -2.23 0.50; H 167: 0.00 0.00 0.00; In 21: -1.77 -0.33 -0.27; In 25: 1.54 -0.97 -0.64; Zn 59: -1.77 -3.24 1.44; Zn 61: -4.43 -3.28 1.76; O 76: -1.56 -1.29 1.70; O 151: -4.60 -1.36 2.03; Zn 58: -3.75 -2.69 -1.81; O 146: -1.89 -1.90 -1.67; O 91: -3.20 -4.68 1.22; O 162: 2.50 0.94 -0.29; O 121: 1.13 0.13 -2.50; O 78: 1.89 -1.70 1.27; O 127: -5.27 -1.58 -1.30; O 113: -3.63 0.63 0.39; O 70: -0.66 -3.65 -0.01; O 158: -2.03 1.11 -1.80; O 105: 0.96 0.67 2.69; In 9: -5.49 -0.38 0.39; In 7: 0.44 -1.32 2.67; In 24: 1.95 2.01 1.50; In 22: -3.02 -0.04 2.82; O 109: -5.84 -4.06 0.62; O 117: -3.31 -4.56 -1.83; O 106: 1.20 -2.58 -1.89; In 35: -0.52 1.53 -3.12; In 11: -4.56 -5.45 -0.36; O 141: -1.81 1.60 2.75; O 159: -1.45 -4.03 3.21; Ga 45: -0.54 -3.31 -1.87; O 119: -3.19 -1.55 4.29; In 32: 2.56 1.72 -2.36; O 111: 0.96 3.69 0.86; O 96: 0.80 3.05 -2.39; O 114: -5.55 -3.61 3.38", "atoms": [{"line": "O 1s of atom 151", "is": "the most changed O within 4 Å", "neighbours_(and_how_many_O_each_metal_has)": "Zn at 1.95 Å (4 O), In at 2.11 Å (5 O), In at 2.15 Å (6 O), In at 2.20 Å (6 O)", "from_the_defect_Å": 2.27, "in_the_perfect_film": "In at 2.05 Å (5 O), In at 2.11 Å (6 O), Zn at 2.13 Å (5 O), In at 2.15 Å (6 O)", "moved_from_there_Å": 0.95, "initial-state_shift_in_r²SCAN_eV": 0.48, "of_which_the_change_from_the_perfect_film_eV": 0.89, "shift_with_the_hole_eV": {"r²SCAN": 0.41, "LAK": 0.38, "HSE06": 0.44}}, {"line": "In 3d of atom 21", "is": "the nearest metal to an H on metal", "neighbours": "O at 2.10, 2.11, 2.20 and 2.21 Å; H at 1.82 Å; nearest metal In at 3.24 Å", "from_the_defect_Å": 1.82, "in_the_perfect_film": "O at 2.06, 2.14, 2.15, 2.15 and 2.19 Å; nearest metal Zn at 2.98 Å", "moved_from_there_Å": 0.37, "initial-state_shift_in_r²SCAN_eV": 0.44, "of_which_the_change_from_the_perfect_film_eV": 0.35, "shift_with_the_hole_eV": {"r²SCAN": 0.23, "LAK": 0.22, "HSE06": 0.26}}], "other_atoms_within_4_Å": {"columns": "the atom (and its neighbours), its distance from the defect in Å, its initial-state shift in r²SCAN, and the change in that from the perfect film, in eV", "rows": ["In 25 (5 O and 1 H, was 5 O) 1.93 0.05 -0.06", "Zn 59 (4 O) 1.96 0.23 0.41", "Zn 61 (4 O, was 5 O) 2.07 0.71 0.57", "O 76 (In3Zn, was In3) 2.22 0.50 0.47", "Zn 58 (4 O, was 5 O) 2.43 0.11 0.31", "O 146 (InGaZn2) 2.54 0.12 0.34", "O 91 (In2Zn2, was In2Zn) 2.55 0.27 0.69", "O 162 (In4) 2.68 0.29 0.04", "O 121 (In4) 2.75 -0.12 -0.13", "O 78 (In3, was In4) 2.84 -0.06 -0.24", "O 127 (InZn2, was In2Zn2) 2.84 -0.06 0.08", "O 113 (In4) 2.91 0.54 0.04", "O 70 (InGaZn) 2.92 -0.55 0.24", "O 158 (In3) 2.93 -0.18 -0.06", "O 105 (In3) 2.94 -0.37 -0.10", "In 9 (5 O) 2.97 0.06 0.24", "In 7 (5 O, was 6 O) 3.01 0.20 -0.10", "In 24 (5 O) 3.18 0.15 -0.01", "In 22 (6 O) 3.19 0.17 0.01", "O 109 (In3Zn) 3.24 0.27 0.14", "O 117 (In2Zn) 3.29 0.11 0.29", "O 106 (In2GaZn) 3.42 -0.13 -0.07", "In 35 (5 O) 3.51 0.08 -0.16", "In 11 (5 O) 3.61 0.30 0.34", "O 141 (In2Zn) 3.66 -0.29 0.01", "O 159 (In3Zn) 3.68 0.03 0.10", "Ga 45 (5 O) 3.70 -0.18 0.06", "O 119 (In3Ga, was In3Zn) 3.85 -0.62 0.11", "In 32 (6 O) 3.88 -0.13 0.13", "O 111 (In2Zn) 3.91 -0.06 0.06", "O 96 (In3Zn) 3.96 0.28 0.07", "O 114 (In2GaZn) 3.99 0.68 0.50"]}, "initial-state_shifts_in_r²SCAN_of_the_cell's_97_O": {"mean_change_from_the_perfect_film_of_the_21_within_4_Å_eV": 0.17, "greatest_eV": {"here": 1.02, "at_the_same_sites_in_the_perfect_film": 0.86}, "number_over_+0.8_eV": {"here": 2, "at_the_same_sites_in_the_perfect_film": 3}}, "rough_addition_to_the_shifts_beside_the_defect_if_it_were_alone,_with_no_background_or_free_carriers,_as_a_point_charge_in_the_film's_calculated_static_permittivity_eV": 0.19, "mean_seconds_for_one_hole_on_16_vCPUs,_with_the_last_two_starting_from_r²SCAN's_orbitals": {"the start in PBEsol": 189, "r²SCAN": 260, "LAK": 335, "HSE06": 2066}, "run_times": ["r²SCAN ground state, with core levels and field gradients, in VASP, 2 runs (168 atoms): 529 to 733 s each on 16 vCPUs (AMD EPYC, Intel Xeon).", "single points with a core hole in r²SCAN, then LAK, then HSE06, in VASP, 2 runs (168 atoms): 2,283 to 3,421 s each on 16 vCPUs (AMD EPYC).", "LAK ground state, with core levels and field gradients, in VASP (168 atoms): 728 s on 16 vCPUs (AMD EPYC).", "HSE06 ground state, with core levels and field gradients, in VASP (168 atoms): 2,246 s on 16 vCPUs (AMD EPYC)."]}